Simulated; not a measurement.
{"formula": "Rb4InGe3Br12", "space_group": "Im-3m", "property": "Bader charges", "method": {"name": "r²SCAN+rVV10, with Bader's analysis of the density", "program": "our DFT code", "known_error": "In our tests on over 100 crystals, our DFT code's and VASP's mean charges of an element differed by 0.01 e in the median, and by about 0.3 e at most, in perchlorates, where our DFT code's match a calculation with all the electrons."}, "notes": ["A Bader charge is not an oxidation state: in a salt it's usually smaller, and in an alloy it also counts how the atoms share the space.", "Our own script averages the atoms' charges, and gives any maximum of the density on a bond between two like atoms of a non-metal or metalloid to those atoms.", "Electrons between the atoms, as in an electride, count as an atom's unless the density has a maximum there."], "caution": "The crystal's structure or ground state is in some doubt; see the notes after the results.", "structure": {"cell": {"a": 10.976}, "sites": [["Rb", "8c", 0.25, 0.25, 0.25], ["In", "2a", 0, 0, 0], ["Ge", "6b", 0, 0.5, 0.5], ["Br", "12d", 0.25, 0, 0.5], ["Br", "12e", 0.2532, 0, 0]], "relaxed_in": "r²SCAN+rVV10", "starting_structure": "a calculated one from the Alexandria database"}, "values": {"mean_charges_e": {"Rb": 0.89, "In": 1.15, "Ge": 0.98, "Br": -0.64}, "mean_basin_volumes_Å3": {"Rb": 31.8, "In": 18.4, "Ge": 16.6, "Br": 38.8}}, "ground_state": {"method": "r²SCAN+rVV10", "program": "our DFT code", "energy_above_hull_meV_per_atom": 62, "magnetic_order": "none"}, "notes_on_the_results": {"notes": ["The remaining notes are on the crystal's structure and ground state.", "In our runs, under 1% of the halogen-rich crystals that began from a measured structure were metals without moments. So the real crystal may distort, split its valences or take moments, and have a gap, though HSE06 seldom opened one in such a metal's own structure."]}, "run_times": {"this_property": ["Our DFT code, r²SCAN+rVV10 single point with Bader charges (20 atoms, 6×6×6 k-mesh): 11 s on 16 vCPUs (AMD EPYC)."]}}